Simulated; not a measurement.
{"formula": "MnSe2O5", "space_group": "C2/c", "property": "orbital make-up of the electronic states", "method": {"name": "r²SCAN+U (U = 1.7 eV on Mn), with Löwdin's projections of the states", "program": "our DFT code", "known_error": "In our tests on eleven compounds of Cr to Ni, VASP's U, which acts on other orbitals than our DFT code's, gave the d states 1 to 9 points more of the valence edge, in one made the lowest empty state another band's, and moved the d states' centre up by up to 0.4 eV and the anion's p down by up to 0.6 in the five where those were compared, while another choice of orbitals often changes a share by 10 to 60% of itself."}, "notes": ["Our DFT code projects the states on free atoms' orbitals, made orthogonal by Löwdin's method, and our own script averages over energy, so counts and shares are approximate.", "A shell's centre is the mean energy of the middle 80% of its filled states, over all its element's atoms, and its marks are the means around their 10% and 90% points. Its count includes its share of the bonds, so a formally empty shell has one too.", "What a shell has below the lowest energy that is counted, as in the 2s bands of N, O and F, is left out, so its count can be short.", "Energies are from the valence-band top, and states are counted down to −12 eV. A shell may have gaps between its marks, so its centre is a mean and needn't be a level. Weight in a distant band can pull a mark far out, and the centre too.", "The U lowers the filled states of the shell that it acts on and raises the empty ones, so these figures depend on its size.", "The shares of the highest filled and the lowest empty state are means over any states that are degenerate with them. Those within 0.3 eV can differ, since a flatter band nearby can outweigh that state.", "The rest of the states lies in shells that aren't named, such as most elements' outer s, or in no orbital, as between the atoms. Most metals' empty p shells aren't projected on, so their neighbours' counts and shares take in part of that weight.", "These states are calculated without spin–orbit coupling, which would split Se 4p.", "The remaining notes are on the crystal's structure and ground state.", "In our tests on oxides of divalent Mn or Ni, the gap in r²SCAN with a U was mostly too narrow, by up to 1.8 eV.", "r²SCAN+U can choose the wrong magnetic order, or give one to a crystal that really has none."], "values": {"filled_shells": {"Mn 3d": {"electrons_per_atom": 5.1, "centre_eV": -2.28, "lower_mark_eV": -4.7, "upper_mark_eV": -0.4}, "Se 4p": {"electrons_per_atom": 2.1, "centre_eV": -5.86, "lower_mark_eV": -7.8, "upper_mark_eV": -2.3}, "O 2p": {"electrons_per_atom": 4.8, "centre_eV": -3.89, "lower_mark_eV": -7.1, "upper_mark_eV": -1.7}}, "shares_within_0.3_eV_of_the_valence_band_top_percent": {"Mn 3d": 50, "O 2p": 42, "Se 4p": 3, "the rest": 5}, "shares_within_0.3_eV_of_the_conduction_band_bottom_percent": {"Se 4p": 58, "O 2p": 23, "Mn 3d": 2, "the rest": 17}, "shares_of_the_highest_filled_state_percent": {"Mn 3d": 46, "O 2p": 45, "Se 4p": 3, "the rest": 6}, "shares_of_the_lowest_empty_state_percent": {"Se 4p": 61, "O 2p": 21, "Mn 3d": 2, "the rest": 17}}, "structure": {"cell": {"a": 8.038, "b": 10.952, "c": 5.881, "beta": 118.3}, "sites": [["Mn", "4e", 0, 0.0814, 0.25], ["Se", "8f", 0.1491, 0.3576, 0.1217], ["O", "4e", 0, 0.4203, 0.25], ["O", "8f", 0.154, 0.0664, 0.6713], ["O", "8f", 0.1901, 0.2146, 0.2283]], "relaxed_in": "r²SCAN+U (U = 1.7 eV on Mn)", "starting_structure": "a calculated one from the Materials Project"}, "ground_state": {"method": "r²SCAN+U", "program": "our DFT code", "energy_above_hull_meV_per_atom": 0, "magnetic_order": "antiferromagnetic"}, "run_times": {"this_property": ["Our DFT code, r²SCAN+U single point with density of states (32 atoms, 60 k-points, 400-point k-mesh for the density of states, spin-polarised): 3.0 min on 16 vCPUs (AMD EPYC)."]}}